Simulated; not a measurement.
{"formula": "VCr", "space_group": "Pm-3m", "property": "relaxed structure and formation energy", "method": {"name": "r²SCAN", "program": "dft", "known_error": "On magnetic metals in our tests, it missed measured formation enthalpies by 0.08 eV per atom and volumes by 2% on average. Its competing phases and elements may have used any of our builds. Put on one zero, their energies agreed within 0.13 meV per atom in nine of ten, but about one magnetic run in fifty ended in another state."}, "notes": ["A learned potential took the relaxation's first steps, and DFT finished it. No distortion of lower symmetry was looked for, except any that an order of spins or orbitals brings, so the crystal may be unstable against one.", "The hull is built from a list of measured and predicted phases of these elements, in the same method. Most of those were relaxed by a learned potential and then loosely by DFT, which in a few left the potential's cell as it was.", "In our tests the cohesive energies of 22 transition metals missed by 0.4 eV per atom on average, and a compound carries its elements' errors in proportion.", "The states at the Fermi level are averaged over about 0.1 eV.", "The formation energy is relative to bcc V and antiferromagnetic bcc Cr.", "r²SCAN puts the magnetic metals Cr, Fe and Co too low in energy beside many of their compounds, so one that has been made can seem unstable, most of all where that element is among its competing phases. In our tests, the formation energies of CoSb, Co₂P, Zr₂Co, HfCo₂, FeGe, FeSi and Cr₃Si lay about 0.1 to 0.2 eV per atom above measured ones, but those of Pt's alloys with Cr or Fe (CrPt₃, FePt, FePt₃ and Fe₃Pt) lay about as far below.", "r²SCAN can give a metal moments that are too large, or that the real one lacks, and can choose the wrong order."], "structure": {"cell": {"a": 2.943}, "sites": [["V", "1a", 0, 0, 0], ["Cr", "1b", 0.5, 0.5, 0.5]], "relaxed_in": "r²SCAN", "before_relaxation": {"source": "a calculated one from the Open Quantum Materials Database", "space_group": "Pm-3m", "cell": {"a": 2.896}, "sites": [["V", "1a", 0, 0, 0], ["Cr", "1b", 0.5, 0.5, 0.5]]}}, "values": {"formation_energy_eV_per_atom": 0.029, "energy_above_hull_meV_per_atom": 29, "cohesive_energy_eV_per_atom": 4.05, "band_gap_eV": 0.0, "states_at_fermi_level_per_eV_per_atom": 0.96, "unenhanced_sommerfeld_coefficient_mJ_per_K2_per_mol_of_atoms": 2.27, "density_g_per_cm3": 6.7, "volume_Å3_per_atom": 12.75, "magnetic_order": "ferrimagnetic", "kind_of_order_is_decided_in_this_method": true, "net_moment_μB_per_formula_unit": 0.71, "dimensions_of_bonding": 3, "is_polar": false, "nearest_neighbours_Å": {"V–Cr": 2.55}, "neighbours": {"V": "8 Cr at 2.55 Å and 6 V at 2.94 Å", "Cr": "8 V at 2.55 Å and 6 Cr at 2.94 Å"}, "lowest_mixture_of_other_formulas": [{"formula": "Cr", "share_of_atoms": 0.5}, {"formula": "V", "share_of_atoms": 0.5}], "energy_above_that_mixture_meV_per_atom": 29}, "notes_on_the_results": {"notes": ["Another structure of this formula, one from the Materials Project in space group Cmmm, lies 35 meV per atom above the crystal.", "The relaxed crystal is itself among the listed phases, one built by analogy with a form of VMn."]}, "run_times": {"relaxation_and_ground_state": ["The learned potential PET-OMat, first guess at the structure, which DFT may not use (2 atoms): 12 s on 4 vCPUs (AMD EPYC).", "r²SCAN single point, 2 runs (2 atoms, spin-polarised): 8 s (2,048 k-points, light settings) and 12 s (500 k-points) on 4 vCPUs (Intel Xeon).", "r²SCAN relaxation, 5 runs (2 atoms): from 9 s (3,456 k-points, 6 steps) to 21 s (8,788 k-points, spin-polarised, 5 steps) on 4 vCPUs (Intel Xeon), summing to 84 s.", "r²SCAN relaxation, 3 runs (8 atoms, spin-polarised): from 18 s (392 k-points, 6 steps) to 57 s (2,048 k-points, 5 steps) on 16 vCPUs, summing to 99 s.", "r²SCAN single point, 14 runs (light settings): from 3 s (2 atoms, 2,000 k-points) to 18 s (8 atoms, 500 k-points, spin-polarised) on 4 vCPUs, summing to 2.2 min.", "r²SCAN single point (8 atoms, 2,048 k-points, spin-polarised): 14 s on 16 vCPUs (AMD EPYC).", "r²SCAN single point with band energies (2 atoms, 8,192 k-points, bands at 288 k-points, spin-polarised): 26 s on 4 vCPUs (Intel Xeon).", "Together these used 49 vCPU-minutes."]}}